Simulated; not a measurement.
{"material": "amorphous Al₁O₁.₀₉N₀.₂₇ on monolayer WSe₂", "family": "amorphous insulators on monolayer channels", "design": {"channel": "WSe2", "host": "Al", "guest": null, "share": 0.3, "nitrogen": 0.2}, "what": "one periodic stack of amorphous Al₁O₁.₀₉N₀.₂₇ and monolayer WSe₂, with two interfaces", "formula": "Al64W12H8N18O73Se24", "method": "A stack is periodic, with one perfect trigonal prismatic sheet of 12 formula units between the two faces of a film of the insulator. The film was melted and quenched alone by the learned potential PET-MAD, with every mass set to 25 u, and four hydrogens on each face, which extra anions balance (two H₂O in an oxide). Restraints kept it within 21 Å, the anions apart, and each hydrogen on an anion near its face. That potential, with D3's dispersion, laid the sheet on the film and set the stack's height. Then r²SCAN+rVV10 relaxed its atoms for up to about eight steps at Γ, and r²SCAN at one other k-point lined up the sheet and the film's middle by the potentials at their atoms. The insulator's edges are medians over 6 cells of the glass alone, which PET-MAD quenched and r²SCAN relaxed. They are from PBE0 with 1/ε∞ of exact exchange, in one snapshot of PET-MAD's zero-point and 300 K vibrations. The sheet is cut from the 2H crystal, as r²SCAN+rVV10 relaxes that. Its edges are the free sheet's in HSE06, each moved as spin–orbit coupling moves r²SCAN's. The code is our DFT code, but for the crystal, the spin–orbit shifts and the glass's ε∞, which are VASP's.", "check_against_measurements": {"summary": "This method failed its check, against 20 barriers for holes by photoemission on MoS₂ and WS₂ of one or more layers. A change of insulator was 1.31 eV off (root mean square), where 0.5 was allowed and predicting no change gives 1.28. The values were 1.0 eV off, and the worst, one each of TiO₂ and ZnO, 2.5 eV. Three changes of channel on silica were 0.95 eV off, against 0.57. Six conduction edges by internal photoemission were from 0.4 eV too low to 1.4 eV too high. These figures are from before hydrogen was tethered to the anions in the melt. The channel's gap, which the barrier for electrons subtracts, is unchecked, as are the density, the permittivity and the bonds.", "properties": {}}, "caveats": ["The barriers rest on the dipoles of the film's faces, which the potential and the assumed amount of hydrogen set, and the standard errors leave that out. The potential feels no long-range field, and nothing keeps a film unpolarised. So a stack's barriers are for the film's middle, between faces whose own can differ by 2 eV. An insulator that is grown on a sheet may meet it quite differently, and its screening of the sheet's gap isn't included.", "A stack has a gap if r²SCAN gives it over 0.3 eV at its one k-point. The others are averaged in, and the mean is unsound if they are the majority.", "By our own rule, a cell is partly crystallised if its cations' strongest Bragg peak is over half a perfect crystal's. Glassy ones have 0.15 to 0.4 of it, and some lie between.", "The hybrid's gaps of these glasses can miss those of real films by about 2 eV either way. Silica's is 9.9 eV against a measured 8.9 (Afanas'ev and Stesmans, 2000).", "The quick quench leaves defects in some films, such as molecules of water, or silicon with under four anions."], "this_stack": {"electron_barrier_ev": 2.201, "hole_barrier_ev": 1.965, "r2scan_gap_at_one_k_point_ev": 1.3}, "mean_of_all_stacks": {"electron_barrier_ev": 1.09, "hole_barrier_ev": 3.073, "percent_with_a_gap": 100.0}, "partly_crystallised": false, "strongest_bragg_peak_of_the_cations": 0.164, "closest_pair_across_without_hydrogen": {"atoms": "Se–Al", "angstrom": 3.04}, "hydrogens_on_no_anion": 0, "oxygens_with_two_or_more_hydrogens": 0, "quench_ps": 14.4, "structure_from_learned_potential": {"lattice_angstrom": [[11.424, 0.0, 0.0], [-5.712, 9.894, 0.0], [0.0, 0.0, 26.12]], "sites_fractional": [["W", 0.1369, 0.6642, 0.0657], ["Se", 0.803, 0.3309, 0.0024], ["Se", 0.8034, 0.3302, 0.1295], ["W", 0.3021, 0.996, 0.0653], ["Se", 0.9698, 0.6633, 0.002], ["Se", 0.9708, 0.6645, 0.1296], ["W", 0.1335, 0.1599, 0.0661], ["Se", 0.8036, 0.8298, 0.0014], ["Se", 0.8035, 0.8309, 0.1292], ["W", 0.303, 0.499, 0.0664], ["Se", 0.9704, 0.1639, 0.0018], ["Se", 0.9669, 0.162, 0.1285], ["W", 0.4701, 0.8323, 0.0646], ["Se", 0.1373, 0.4974, 0.0024], ["Se", 0.136, 0.4975, 0.1299], ["W", 0.4711, 0.3301, 0.0668], ["Se", 0.1362, 0.9966, 0.0015], ["Se", 0.1357, 0.995, 0.1297], ["W", 0.6374, 0.6647, 0.0655], ["Se", 0.303, 0.3304, 0.0047], ["Se", 0.2994, 0.3273, 0.129], ["W", 0.8025, 0.996, 0.065], ["Se", 0.47, 0.6633, 0.0018], ["Se", 0.4709, 0.6685, 0.1282], ["W", 0.6367, 0.1637, 0.0656], ["Se", 0.3024, 0.8302, 0.0012], ["Se", 0.3039, 0.8311, 0.129], ["W", 0.8041, 0.4974, 0.066], ["Se", 0.47, 0.1646, 0.0023], ["Se", 0.4686, 0.1608, 0.129], ["W", 0.9698, 0.8302, 0.0655], ["Se", 0.6363, 0.4962, 0.0025], ["Se", 0.6383, 0.4984, 0.1294], ["W", 0.9697, 0.3306, 0.0657], ["Se", 0.6372, 0.9983, 0.0009], ["Se", 0.6364, 0.9967, 0.1288], ["Al", 0.6075, 0.8884, 0.4303], ["Al", 0.0071, 0.0951, 0.5351], ["Al", 0.7316, 0.9632, 0.5481], ["N", 0.9008, 0.0284, 0.5932], ["N", 0.561, 0.4793, 0.4961], ["Al", 0.4093, 0.3976, 0.461], ["O", 0.4522, 0.4539, 0.3942], ["N", 0.5212, 0.9688, 0.8327], ["Al", 0.7448, 0.2231, 0.5872], ["N", 0.8708, 0.373, 0.7074], ["O", 0.5397, 0.7168, 0.4522], ["O", 0.7782, 0.9413, 0.4121], ["O", 0.8781, 0.8473, 0.2799], ["O", 0.2704, 0.6956, 0.8308], ["O", 0.2531, 0.6061, 0.5535], ["O", 0.3041, 0.9893, 0.4407], ["Al", 0.911, 0.3152, 0.8385], ["Al", 0.2084, 0.6776, 0.7157], ["Al", 0.9384, 0.6345, 0.562], ["O", 0.993, 0.7768, 0.4019], ["O", 0.5776, 0.4754, 0.8285], ["O", 0.4834, 0.8895, 0.3868], ["O", 0.3665, 0.262, 0.2722], ["O", 0.8383, 0.4194, 0.8146], ["O", 0.3416, 0.2135, 0.8014], ["O", 0.9688, 0.4728, 0.3919], ["Al", 0.6446, 0.6633, 0.5012], ["O", 0.1364, 0.9874, 0.3165], ["Al", 0.443, 0.406, 0.6364], ["O", 0.1976, 0.2751, 0.3486], ["Al", 0.5981, 0.4932, 0.7144], ["Al", 0.3673, 0.9808, 0.6726], ["O", 0.2483, 0.8294, 0.3515], ["O", 0.1041, 0.3486, 0.6658], ["Al", 0.6921, 0.8101, 0.714], ["O", 0.0428, 0.012, 0.4273], ["O", 0.3205, 0.4789, 0.484], ["O", 0.9593, 0.3396, 0.3068], ["O", 0.4025, 0.5394, 0.6341], ["Al", 0.4589, 0.9128, 0.3108], ["Al", 0.8723, 0.8495, 0.4138], ["O", 0.5624, 0.2302, 0.4548], ["Al", 0.6527, 0.1443, 0.473], ["Al", 0.0767, 0.4267, 0.4233], ["Al", 0.1663, 0.0356, 0.6788], ["O", 0.6201, 0.6421, 0.7464], ["O", 0.2243, 0.962, 0.6314], ["Al", 0.8957, 0.6465, 0.4476], ["Al", 0.131, 0.8372, 0.7539], ["O", 0.82, 0.1402, 0.8192], ["Al", 0.2733, 0.3326, 0.2434], ["O", 0.1433, 0.1463, 0.641], ["O", 0.4437, 0.1791, 0.354], ["O", 0.2475, 0.5292, 0.3955], ["N", 0.9544, 0.6432, 0.3081], ["Al", 0.5945, 0.679, 0.626], ["O", 0.925, 0.1077, 0.3263], ["Al", 0.9543, 0.4761, 0.762], ["Al", 0.4024, 0.6172, 0.2706], ["O", 0.3961, 0.8715, 0.6266], ["O", 0.1684, 0.7664, 0.5621], ["Al", 0.3982, 0.3618, 0.8397], ["Al", 0.2435, 0.5458, 0.8048], ["N", 0.6762, 0.7718, 0.5621], ["O", 0.4224, 0.7758, 0.2711], ["O", 0.6492, 0.5362, 0.3023], ["O", 0.7759, 0.4716, 0.4448], ["O", 0.2791, 0.8515, 0.7194], ["N", 0.7647, 0.182, 0.4164], ["O", 0.0617, 0.6533, 0.7514], ["Al", 0.4148, 0.1666, 0.4194], ["N", 0.4431, 0.4975, 0.2299], ["Al", 0.7373, 0.4701, 0.6159], ["Al", 0.5574, 0.6211, 0.8117], ["O", 0.4127, 0.3775, 0.7057], ["O", 0.0032, 0.6569, 0.4975], ["Al", 0.1432, 0.1921, 0.4086], ["Al", 0.1874, 0.4345, 0.5282], ["Al", 0.2561, 0.5009, 0.6732], ["O", 0.416, 0.0344, 0.2819], ["O", 0.8095, 0.7366, 0.4687], ["O", 0.7752, 0.7855, 0.6626], ["O", 0.2878, 0.7334, 0.4592], ["Al", 0.3595, 0.6244, 0.4476], ["N", 0.6264, 0.5244, 0.6448], ["Al", 0.5334, 0.4114, 0.2608], ["O", 0.0875, 0.4797, 0.4877], ["Al", 0.3353, 0.8678, 0.837], ["O", 0.3355, 0.1045, 0.7038], ["Al", 0.232, 0.1915, 0.5794], ["Al", 0.9951, 0.0132, 0.2914], ["Al", 0.1587, 0.6542, 0.5072], ["Al", 0.261, 0.7153, 0.6038], ["N", 0.6077, 0.302, 0.2449], ["N", 0.1307, 0.2705, 0.5575], ["N", 0.7418, 0.3272, 0.337], ["Al", 0.6655, 0.3781, 0.813], ["O", 0.3701, 0.4985, 0.8225], ["O", 0.6761, 0.2967, 0.6295], ["Al", 0.2456, 0.0638, 0.8485], ["O", 0.7189, 0.9398, 0.7527], ["Al", 0.1862, 0.0379, 0.4673], ["Al", 0.3172, 0.4556, 0.3545], ["O", 0.5581, 0.0736, 0.6842], ["O", 0.2432, 0.4482, 0.2861], ["O", 0.3509, 0.0155, 0.8848], ["Al", 0.0834, 0.7982, 0.3412], ["O", 0.6051, 0.2672, 0.8633], ["Al", 0.8466, 0.8523, 0.6036], ["Al", 0.3144, 0.0994, 0.305], ["Al", 0.4176, 0.2456, 0.7407], ["O", 0.7661, 0.5137, 0.55], ["Al", 0.067, 0.273, 0.3059], ["O", 0.8622, 0.0574, 0.4999], ["O", 0.6176, 0.7761, 0.8373], ["Al", 0.5676, 0.9476, 0.6451], ["Al", 0.8754, 0.1163, 0.4361], ["O", 0.711, 0.2602, 0.5254], ["Al", 0.687, 0.2648, 0.6977], ["O", 0.2151, 0.9132, 0.8103], ["Al", 0.5896, 0.584, 0.3591], ["N", 0.1695, 0.5981, 0.6539], ["Al", 0.9188, 0.4721, 0.3245], ["N", 0.2956, 0.2161, 0.4444], ["O", 0.0598, 0.9153, 0.7211], ["Al", 0.652, 0.9338, 0.8132], ["O", 0.6106, 0.9756, 0.4885], ["N", 0.0411, 0.257, 0.4294], ["Al", 0.8002, 0.1824, 0.3378], ["O", 0.636, 0.0653, 0.3116], ["O", 0.3989, 0.2835, 0.5919], ["O", 0.9457, 0.3181, 0.9022], ["O", 0.2804, 0.578, 0.7374], ["Al", 0.8215, 0.6873, 0.3065], ["O", 0.7552, 0.7142, 0.3686], ["Al", 0.5217, 0.0992, 0.8685], ["Al", 0.1319, 0.8983, 0.5758], ["O", 0.6653, 0.0416, 0.5916], ["Al", 0.323, 0.8577, 0.4113], ["O", 0.5712, 0.8026, 0.6657], ["O", 0.9202, 0.5386, 0.6186], ["O", 0.955, 0.7899, 0.5841], ["Al", 0.6628, 0.3974, 0.4994], ["O", 0.3185, 0.2517, 0.8901], ["Al", 0.7869, 0.3536, 0.4045], ["N", 0.6077, 0.3413, 0.7435], ["N", 0.1441, 0.0354, 0.5348], ["Al", 0.9874, 0.4344, 0.651], ["O", 0.0617, 0.4268, 0.8014], ["O", 0.9131, 0.289, 0.6063], ["N", 0.0965, 0.1835, 0.2492], ["O", 0.0813, 0.0181, 0.8626], ["Al", 0.0228, 0.2116, 0.6209], ["Al", 0.5823, 0.1926, 0.3084], ["O", 0.4653, 0.6093, 0.3305], ["H", 0.0351, 0.172, 0.2187], ["H", 0.7085, 0.3515, 0.2376], ["H", 0.477, 0.5287, 0.1938], ["H", 0.5607, 0.2387, 0.2148], ["H", 0.3084, 0.2674, 0.9256], ["H", 0.9946, 0.4042, 0.9188], ["H", 0.8464, 0.1272, 0.7852], ["H", 0.0623, 0.0835, 0.8775]]}, "structure_after_r2scan": {"lattice_angstrom": [[11.424, 0.0, 0.0], [-5.712, 9.894, 0.0], [0.0, 0.0, 26.12]], "sites_fractional": [["W", 0.1036, 0.6651, 0.0654], ["Se", 0.771, 0.3303, 0.0005], ["Se", 0.7712, 0.331, 0.1283], ["W", 0.269, 0.9969, 0.0649], ["Se", 0.9378, 0.6647, 0.0006], ["Se", 0.9363, 0.6641, 0.129], ["W", 0.1, 0.1601, 0.0658], ["Se", 0.7695, 0.8301, 0.0006], ["Se", 0.7694, 0.8303, 0.129], ["W", 0.27, 0.4997, 0.0661], ["Se", 0.9362, 0.1625, 0.0012], ["Se", 0.9337, 0.1622, 0.129], ["W", 0.4362, 0.8321, 0.0645], ["Se", 0.1047, 0.4991, 0.002], ["Se", 0.1024, 0.4979, 0.1297], ["W", 0.4374, 0.3303, 0.0655], ["Se", 0.1027, 0.997, 0.0007], ["Se", 0.102, 0.9947, 0.1296], ["W", 0.6031, 0.6642, 0.0647], ["Se", 0.2676, 0.3308, 0.0039], ["Se", 0.2672, 0.3282, 0.129], ["W", 0.7686, 0.9963, 0.0648], ["Se", 0.4359, 0.664, 0.0009], ["Se", 0.4376, 0.6684, 0.1286], ["W", 0.6034, 0.1643, 0.0647], ["Se", 0.269, 0.8311, 0.0006], ["Se", 0.2703, 0.8315, 0.1293], ["W", 0.7717, 0.4975, 0.0642], ["Se", 0.4363, 0.1645, 0.0011], ["Se", 0.4358, 0.1624, 0.1287], ["W", 0.9363, 0.8304, 0.0649], ["Se", 0.6028, 0.4964, 0.0007], ["Se", 0.6074, 0.4978, 0.1278], ["W", 0.9372, 0.3303, 0.0649], ["Se", 0.603, 0.998, 0.0003], ["Se", 0.6026, 0.9976, 0.1288], ["Al", 0.6135, 0.8874, 0.4302], ["Al", 0.0159, 0.095, 0.5352], ["Al", 0.7419, 0.9632, 0.5493], ["N", 0.9089, 0.0277, 0.5934], ["N", 0.5678, 0.4782, 0.4965], ["Al", 0.4172, 0.398, 0.4605], ["O", 0.4588, 0.4547, 0.3937], ["N", 0.5304, 0.9692, 0.8293], ["Al", 0.7534, 0.2228, 0.5871], ["N", 0.8807, 0.3729, 0.7079], ["O", 0.5461, 0.7158, 0.452], ["O", 0.7842, 0.94, 0.4127], ["O", 0.8833, 0.8465, 0.2786], ["O", 0.2808, 0.6942, 0.8325], ["O", 0.2638, 0.6068, 0.5532], ["O", 0.3117, 0.9892, 0.4403], ["Al", 0.9187, 0.3157, 0.8388], ["Al", 0.2183, 0.6775, 0.7157], ["Al", 0.9468, 0.634, 0.5623], ["O", 0.9999, 0.7754, 0.4013], ["O", 0.5896, 0.478, 0.8295], ["O", 0.49, 0.8888, 0.3866], ["O", 0.3692, 0.2625, 0.2723], ["O", 0.8495, 0.4221, 0.8152], ["O", 0.3558, 0.2134, 0.8037], ["O", 0.9739, 0.4705, 0.3914], ["Al", 0.652, 0.6623, 0.5012], ["O", 0.1411, 0.9865, 0.316], ["Al", 0.4514, 0.4044, 0.638], ["O", 0.203, 0.2751, 0.3489], ["Al", 0.6076, 0.4931, 0.7153], ["Al", 0.3774, 0.9814, 0.673], ["O", 0.2564, 0.8309, 0.3508], ["O", 0.1121, 0.348, 0.6662], ["Al", 0.7015, 0.8097, 0.7139], ["O", 0.0497, 0.011, 0.4276], ["O", 0.3269, 0.4774, 0.4834], ["O", 0.9606, 0.3362, 0.3058], ["O", 0.4112, 0.5379, 0.6349], ["Al", 0.461, 0.913, 0.31], ["Al", 0.8786, 0.8489, 0.4137], ["O", 0.5705, 0.2306, 0.4542], ["Al", 0.6594, 0.1438, 0.473], ["Al", 0.082, 0.4261, 0.4237], ["Al", 0.1761, 0.0363, 0.6794], ["O", 0.6289, 0.6424, 0.7467], ["O", 0.2336, 0.9618, 0.6321], ["Al", 0.9041, 0.6467, 0.4477], ["Al", 0.1413, 0.8369, 0.7542], ["O", 0.8298, 0.1402, 0.8195], ["Al", 0.274, 0.3324, 0.2452], ["O", 0.1516, 0.1458, 0.6414], ["O", 0.4479, 0.178, 0.3536], ["O", 0.2527, 0.5287, 0.396], ["N", 0.9599, 0.6422, 0.3074], ["Al", 0.6036, 0.6774, 0.6262], ["O", 0.928, 0.1047, 0.3269], ["Al", 0.9647, 0.4759, 0.7624], ["Al", 0.4026, 0.6166, 0.2708], ["O", 0.4053, 0.8716, 0.6269], ["O", 0.1781, 0.7667, 0.5624], ["Al", 0.4104, 0.3642, 0.8411], ["Al", 0.2532, 0.5451, 0.8053], ["N", 0.6846, 0.7711, 0.5624], ["O", 0.4242, 0.7757, 0.2702], ["O", 0.6531, 0.5383, 0.3006], ["O", 0.7844, 0.472, 0.4452], ["O", 0.2893, 0.8514, 0.7199], ["N", 0.7705, 0.181, 0.4158], ["O", 0.0719, 0.6531, 0.7518], ["Al", 0.4219, 0.1666, 0.4192], ["N", 0.4411, 0.4959, 0.2291], ["Al", 0.7464, 0.4693, 0.6166], ["Al", 0.5682, 0.6231, 0.8122], ["O", 0.4225, 0.377, 0.7075], ["O", 0.0116, 0.6574, 0.4977], ["Al", 0.1496, 0.1917, 0.409], ["Al", 0.1956, 0.4338, 0.5282], ["Al", 0.2641, 0.4996, 0.6734], ["O", 0.4198, 0.0353, 0.2807], ["O", 0.8171, 0.7359, 0.4686], ["O", 0.7839, 0.784, 0.6625], ["O", 0.2941, 0.7328, 0.4588], ["Al", 0.3659, 0.6237, 0.4477], ["N", 0.6351, 0.5233, 0.6456], ["Al", 0.5351, 0.4121, 0.2601], ["O", 0.0945, 0.4795, 0.4882], ["Al", 0.346, 0.8663, 0.8365], ["O", 0.3453, 0.1043, 0.7049], ["Al", 0.2411, 0.1913, 0.5799], ["Al", 0.9991, 0.0123, 0.2914], ["Al", 0.1668, 0.6542, 0.5076], ["Al", 0.2712, 0.7152, 0.6036], ["N", 0.6093, 0.3022, 0.2443], ["N", 0.1397, 0.2701, 0.5578], ["N", 0.7454, 0.327, 0.3369], ["Al", 0.6769, 0.3807, 0.8137], ["O", 0.3812, 0.4998, 0.8231], ["O", 0.6858, 0.2962, 0.6301], ["Al", 0.2573, 0.0622, 0.8484], ["O", 0.7322, 0.9421, 0.7519], ["Al", 0.1939, 0.0373, 0.4674], ["Al", 0.3223, 0.4561, 0.3546], ["O", 0.568, 0.0729, 0.685], ["O", 0.2449, 0.4485, 0.287], ["O", 0.3639, 0.0167, 0.8847], ["Al", 0.0898, 0.7966, 0.3404], ["O", 0.6182, 0.2679, 0.8636], ["Al", 0.8558, 0.8518, 0.6036], ["Al", 0.3185, 0.0997, 0.3047], ["Al", 0.4284, 0.245, 0.7419], ["O", 0.7739, 0.5143, 0.5507], ["Al", 0.069, 0.2709, 0.3078], ["O", 0.87, 0.0578, 0.5004], ["O", 0.6317, 0.7796, 0.8374], ["Al", 0.5769, 0.9472, 0.6455], ["Al", 0.8812, 0.1154, 0.4364], ["O", 0.7187, 0.2604, 0.5254], ["Al", 0.6975, 0.2645, 0.6984], ["O", 0.2245, 0.911, 0.811], ["Al", 0.5949, 0.5856, 0.3582], ["N", 0.1789, 0.5976, 0.654], ["Al", 0.9228, 0.4703, 0.324], ["N", 0.3025, 0.2157, 0.4444], ["O", 0.0709, 0.9167, 0.7222], ["Al", 0.6645, 0.9364, 0.8122], ["O", 0.6165, 0.9753, 0.488], ["N", 0.047, 0.2565, 0.4294], ["Al", 0.8024, 0.1809, 0.3383], ["O", 0.639, 0.0653, 0.3111], ["O", 0.4074, 0.28, 0.5943], ["O", 0.9452, 0.3167, 0.9033], ["O", 0.2887, 0.5769, 0.7379], ["Al", 0.8267, 0.6868, 0.3056], ["O", 0.7615, 0.7143, 0.368], ["Al", 0.5326, 0.0997, 0.8656], ["Al", 0.1416, 0.8987, 0.5761], ["O", 0.6736, 0.0414, 0.5917], ["Al", 0.3302, 0.8574, 0.411], ["O", 0.5798, 0.8014, 0.6661], ["O", 0.9297, 0.5375, 0.6185], ["O", 0.9646, 0.7899, 0.5843], ["Al", 0.671, 0.3982, 0.4998], ["O", 0.3346, 0.2613, 0.8932], ["Al", 0.7909, 0.3525, 0.4043], ["N", 0.6188, 0.342, 0.7442], ["N", 0.1533, 0.0358, 0.5352], ["Al", 0.9961, 0.4333, 0.6513], ["O", 0.0712, 0.4257, 0.8025], ["O", 0.9217, 0.2882, 0.6063], ["N", 0.0989, 0.1831, 0.2497], ["O", 0.0948, 0.0207, 0.8633], ["Al", 0.0315, 0.2111, 0.621], ["Al", 0.5858, 0.1928, 0.308], ["O", 0.4695, 0.6096, 0.3299], ["H", 0.0352, 0.1744, 0.2206], ["H", 0.7099, 0.351, 0.2366], ["H", 0.4745, 0.5285, 0.1932], ["H", 0.5609, 0.237, 0.215], ["H", 0.3046, 0.2796, 0.9249], ["H", 0.99, 0.4046, 0.9188], ["H", 0.8576, 0.1287, 0.7854], ["H", 0.0734, 0.086, 0.8764]]}, "definitions": "The barrier for holes is the channel's valence edge less the insulator's, and that for electrons is the insulator's conduction edge less the channel's. By our own rule, the glass's valence edge passes over one filled level for every 20 anions, which in oxides usually puts it 0.2 to 0.7 eV under the highest, and with nitrogen can put it further. Its conduction edge passes over up to as many empty levels that are spread over fewer than ten atoms.", "run_times": ["r²SCAN and HSE06 on the channel in our DFT code, 2 runs (3 to 12 atoms): 24 to 45 s each on 16 vCPUs (AMD EPYC, Intel Xeon).", "melt, quench and vibrations of the glass with PET-MAD, 6 runs (130 atoms): 1,934 to 3,005 s each on 4 vCPUs (AMD EPYC).", "r²SCAN relaxation of the glass in our DFT code, 6 runs (130 atoms): 76 to 394 s each on 16 vCPUs (AMD EPYC, Intel Xeon).", "levels of the glass in our DFT code, once with HSE06 and twice with dielectric-dependent PBE0, 6 runs (130 atoms): 138 to 437 s each on 16 vCPUs (AMD EPYC, Intel Xeon).", "melt and quench of the film with PET-MAD, 16 runs (163 atoms): 1,079 to 4,240 s each on 4 vCPUs (AMD EPYC, Intel Xeon).", "relaxation of the sheet on the film with PET-MAD and D3, 16 runs (199 atoms): 601 to 981 s each on 4 vCPUs (AMD EPYC).", "r²SCAN+rVV10 relaxation of the stack in our DFT code, 16 runs (199 atoms): 67 to 233 s each on 16 vCPUs (AMD EPYC, Intel Xeon)."]}